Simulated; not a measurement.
{"film": "amorphous In–Ga–Zn oxide (In:Ga:Zn = 5:1:6)", "defect": "one added H", "method": "Plane-wave PAW DFT in VASP 6.6.1, with the potentials In_d, Ga_d_GW, Zn, O and H, at 450 eV, in a periodic amorphous cell of about 72 metal atoms, made self-consistent at the one k-point (¼, ¼, ¼). Each run begins with a rough one in PBEsol, which in a charged cell gives a BRMIX warning, as it starts from neutral atoms. Every run is a single point at a structure that r²SCAN relaxed in our DFT code, in a cell that a learned potential had quenched. A defect's structure is a minimum from a search about one site. It needn't be the lowest there, nor its charge the stable one. The cell has one defect for about 100 O, and a uniform background cancels any charge. Its O are matched to the perfect film's by the least movement, which also names any vacant site, and a distance from the defect is from the nearest of that site and its H. r²SCAN and LAK are meta-GGAs, and HSE06 is a screened hybrid. A quadrupole coupling, as NMR sees it, is C_Q = eQV_zz/h, where V_zz is the largest principal value in size of the electric field gradient at the nucleus, with the atoms at rest and no spin. η is that tensor's asymmetry, from 0 to 1, and near 1 the sign of C_Q means little. Q is 2.85783 for ²H, −25.58 for ¹⁷O, 772 for ¹¹⁵In, 107 for ⁷¹Ga and 122 for ⁶⁷Zn, in mb (Pyykkö, Mol. Phys. 116, 1328, 2018), the last good to 8%. The cores are frozen, so their polarisation is left out. The atoms described are any H, any hydroxyl's O, the nearest metal to any H on metal and, where electrons are trapped, the nearby metal or pair of metals whose spheres gain most s electrons in r²SCAN. Beside an H, those must also match the metals that hold the electrons in our DFT code. If that leaves no O or no metal, the most changed one is added, which is that within 4 Å whose 1s level the defect moves most, up or down. In, Ga and Zn count as bonded to O within 2.65, 2.35 and 2.5 Å, and to H within 2.45, 2.2 and 2.25, and H to O within 1.3.", "film's_making": "The film is modelled by 7 cubic, periodic and stoichiometric cells of 162 atoms, with no surface and no hydrogen of their own. A learned potential cooled each from a melt, at 10 K/ps from 1,900 to 700 K, at no pressure. 1 more of this film's cells was dropped for beginning to crystallise. r²SCAN relaxed the cells to zero pressure, though a cube keeps a shear stress of about 1 GPa, and aged them: it put a vacancy (neutral, and +2) or a proton at each O, or a hydride beside each metal atom, relaxed, undid that and relaxed again, and kept any form that was over 0.04 eV lower with no O–O or metal–metal bond. A wider search can still find lower ones. A sputtered or ALD film isn't made so, and its structure may differ.", "known_errors": "Against PySCF's r²SCAN with all electrons in 11 small molecules, the gradients at In, Ga and Zn were on average 10 to 12% too small with the usual potentials, and 2 to 4% with semicore ones, which free the next s and p shells. With either they were about 4% too small at O, and 3% too large at H. In four cells of amorphous InGaZnO₄, semicore potentials raised In's by 10%, Ga's by 9% and Zn's by 4%. No value here is corrected for that. In five defects' cells with the usual potentials, a cutoff of 600 eV or four k-points moved an element's in r²SCAN by under 1% on average. No larger cell was tried, and no second code has repeated a film.", "lab_check": "Against seven measured couplings of Zn, Ga and O in crystalline oxides and hydroxides, r²SCAN's median miss was 20%, which misses our bar of 15%, LAK's 20% and HSE06's 18%. r²SCAN's were 20 to 26% too small at three Ga, 43% at the one Zn, and up to 17% too large at three O. With semicore potentials, which we tried afterwards, its median miss was 18%. We found none at In or H, or in a film.", "series": "Quadrupole couplings: added H atoms in amorphous In–Ga–Zn oxide (In:Ga:Zn = 5:1:6)", "cell": {"name": "cell 2, site 133", "atoms_with_no_defect": "In30 Ga6 Zn36 O90", "side_Å": 12.76, "film's_density_g/cm³": 6.14}, "charge": "−1", "hydrogen_is": "a hydroxyl", "atoms_within_4_Å_of_the_defect_or_described_below,_by_their_numbers_in_this_cell,_xyz_in_Å": "H 162: 0.00 0.00 0.00; O 94: -0.45 -0.78 -0.37; Zn 41: 0.42 -1.01 -2.15; Zn 53: 0.00 -2.36 0.91; In 28: -2.61 0.07 -0.77; O 122: 1.52 2.20 -0.51; O 92: -1.68 2.03 -0.84; Zn 44: 0.06 2.27 -1.78; O 114: 1.71 -1.77 1.52; O 91: -2.52 0.63 1.38; O 78: 0.21 0.76 -3.00; Zn 61: -1.76 2.50 1.11; O 133: -0.06 -0.40 3.27; O 77: -0.10 2.83 1.97; In 5: -2.07 -0.79 2.78; Zn 51: 0.68 1.50 3.16; In 7: 3.14 0.04 1.85; O 100: -1.75 -2.65 1.90; O 115: 2.22 -1.25 -2.81; Ga 34: 1.78 3.20 1.03; O 96: 2.39 1.91 2.26; O 119: 3.85 0.11 -0.29; O 144: -3.21 -2.00 -0.88; O 155: -2.62 -0.26 -2.91", "about_this_form": ["A wider search in r²SCAN has since found a lower form at this site and charge.", "In r²SCAN this form's highest filled level lies over the conduction edge or within 0.3 eV of it, so in a larger cell the band may take its electrons.", "Its H is bonded as at charge +1, and metals nearby trap the two further electrons. Except in Ga-rich films with no In, such forms nearly always lie over their site's form at +1 in HSE06, even with the Fermi level at the conduction edge."], "nuclei": [{"nucleus": "²H of atom 162", "is": "a hydroxyl's H", "neighbours_(and_how_many_O_each_metal_has)": "nearest O at 0.971 and 2.73 Å; its O has Zn at 1.99 Å (4 O), Zn at 2.08 Å (4 O), In at 2.35 Å (6 O)", "C_Q_MHz": {"r²SCAN": 0.289, "LAK": 0.289, "HSE06": 0.29}, "η": {"r²SCAN": 0.01, "LAK": 0.01, "HSE06": 0.01}}, {"nucleus": "¹⁷O of atom 94", "is": "a hydroxyl's O", "neighbours_(and_how_many_O_each_metal_has)": "Zn at 1.99 Å (4 O), Zn at 2.08 Å (4 O), In at 2.35 Å (6 O); H at 0.971 Å", "from_the_defect_Å": 0.97, "in_the_perfect_film": "Zn at 1.97 Å (4 O), Zn at 2.02 Å (4 O), In at 2.18 Å (5 O), In at 2.33 Å (6 O)", "moved_from_there_Å": 0.32, "in_the_perfect_film_in_r²SCAN": {"C_Q_MHz": 2.17, "η": 0.91}, "C_Q_MHz": {"r²SCAN": -6.22, "LAK": -6.54, "HSE06": -6.21}, "η": {"r²SCAN": 0.1, "LAK": 0.09, "HSE06": 0.09}}, {"nucleus": "¹¹⁵In of atom 7", "is": "a metal with a share of the trapped electrons", "neighbours": "O at 2.06, 2.25 and 2.33 Å; nearest metal In at 2.88 Å", "from_the_defect_Å": 3.65, "in_the_perfect_film": "O at 2.08, 2.15, 2.15, 2.18 and 2.22 Å; nearest metal Ga at 3.02 Å", "moved_from_there_Å": 1.96, "s_electrons_gained_in_r²SCAN": 0.27, "in_the_perfect_film_in_r²SCAN": {"C_Q_MHz": -173, "η": 0.49}, "C_Q_MHz": {"r²SCAN": -340, "LAK": -343, "HSE06": -361}, "η": {"r²SCAN": 0.31, "LAK": 0.31, "HSE06": 0.3}}], "other_atoms_within_4_Å": {"columns": "the atom (and its neighbours), its distance from the defect in Å, C_Q in MHz in the perfect film in r²SCAN, the same here in r²SCAN, LAK and HSE06, and η here in r²SCAN", "rows": ["Zn 41 (4 O) 2.41 17.2 18.0 18.3 18.4 0.19", "Zn 53 (4 O) 2.53 -15.3 -21.2 -21.7 -22.5 0.87", "In 28 (6 O) 2.72 161 -143 -142 -152 0.38", "O 122 (InGaZn, was In2GaZn) 2.73 -1.28 4.54 4.15 4.78 0.32", "O 92 (InZn3) 2.77 1.04 1.47 1.39 1.54 0.45", "Zn 44 (4 O) 2.89 -12.2 10.5 10.6 10.8 0.87", "O 114 (In2Zn2) 2.89 -2.17 -1.85 -1.66 1.91 0.98", "O 91 (In3Zn) 2.94 -1.94 -2.39 -2.17 -2.56 0.77", "O 78 (In2Zn2) 3.10 -1.31 -0.95 -0.88 1.01 1.00", "Zn 61 (4 O) 3.26 -22.4 -23.0 -23.3 -24.2 0.30", "O 133 (In2Zn2) 3.29 -1.55 1.97 1.94 2.00 0.56", "O 77 (InGaZn2) 3.45 -2.00 -1.70 -1.62 -1.71 0.94", "In 5 (4 O) 3.56 157 136 135 143 0.45", "Zn 51 (4 O) 3.56 -19.4 23.1 23.5 23.5 0.85", "O 100 (InZn3, was InZn2) 3.70 3.40 3.86 3.53 4.06 0.45", "O 115 (In2Zn2) 3.79 -1.47 -1.49 -1.29 -1.67 0.60", "Ga 34 (5 O) 3.81 -22.7 -21.4 -21.6 -22.1 0.75", "O 96 (InGaZn) 3.81 -3.39 3.42 -3.16 3.51 0.98", "O 119 (In4) 3.86 1.36 3.01 2.75 3.16 0.19", "O 144 (In3Zn) 3.88 3.26 3.36 3.21 3.45 0.95", "O 155 (In3Zn, was In3) 3.92 3.41 2.14 1.99 2.33 0.76"]}, "run_times": ["r²SCAN ground state, with core levels and field gradients, in VASP, 2 runs (162 to 163 atoms): 469 to 599 s each on 16 vCPUs (AMD EPYC).", "LAK ground state, with core levels and field gradients, in VASP (163 atoms): 664 s on 16 vCPUs (AMD EPYC).", "HSE06 ground state, with core levels and field gradients, in VASP (163 atoms): 2,697 s on 16 vCPUs (AMD EPYC)."]}